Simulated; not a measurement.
{"formula": "Te", "space_group": "C2/m", "property": "optical response and colour of a metal", "method": {"name": "r²SCAN+rVV10", "program": "dft", "known_error": "In our tests on 21 metals, its reflectance near 633 nm missed the measured one by 4 percentage points in the median, but by 19 to 28 in copper, TiN and AuAl₂, and in an earlier test by 38 in VN."}, "notes": ["The spectrum is that of independent particles, without local fields or spin–orbit coupling. The free electrons' damping isn't calculated, but taken as 0.1 eV. The transitions between bands are smeared by 0.1 eV, and their lifetimes, which would smooth peaks and dips, are left out.", "A reflectance is a flat surface's at normal incidence, and the colour is that of its mirror reflection in daylight. They and ε are means over polarisations. The film is free-standing and has that mean ε, and the sunlight is AM1.5G. The sphere is far smaller than the wavelength, and a value for a range is a mean over photon energy.", "The lowest plasmon is taken as the first energy at which ε₁ rises through zero with an ε₂ under 2, or under 5 if that zero is sharp. The strongest peak of energy loss can lie far higher."], "structure": {"cell": {"a": 7.538, "b": 4.272, "c": 5.968, "beta": 90.81}, "sites": [["Te", "2a", 0, 0, 0], ["Te", "4i", 0.3119, 0, 0.3381]], "relaxed_in": "r²SCAN+rVV10", "starting_structure": "a calculated one from the Materials Project"}, "values": {"unscreened_plasma_energy_of_free_electrons_eV": 2.96, "least_unscreened_plasma_energy_over_polarisations_eV": 1.83, "polarisation_of_plasmon_and_onset": "in the direction in which the crystal conducts best", "lowest_plasmon_eV": 5.28, "interband_onset_eV": null, "reflectance_percent": {"450 nm": 92, "550 nm": 92, "633 nm": 92, "650 nm": 92}, "permittivity_at_633_nm": {"ε1": -36, "ε2": 9.9}, "interband_ε2": {"0.5 eV": 315, "0.75 eV": 217, "1 eV": 127, "1.25 eV": 59, "1.5 eV": 28, "2 eV": 9.0, "3 eV": 2.3, "5 eV": 1.1}, "plasmonic_quality_−ε1/ε2_at_633_nm": 3.6, "colour_CIELAB": {"L*": 97, "a*": 0, "b*": 0, "C*": 0}, "sunlight_absorbed_by_an_opaque_piece_percent": 10, "daylight_through_a_10_nm_film_percent": 22, "width_of_hyperbolic_range_eV": 0.24, "absorption_of_a_small_sphere_in_water_um2_per_um3": {"400 to 700 nm": 4.5, "700 to 1350 nm": 0.77}, "mean_interband_ε2_from_800_to_2500_nm": 138}, "ground_state": {"method": "r²SCAN+rVV10", "program": "dft", "energy_above_hull_meV_per_atom": 57, "magnetic_order": "none"}, "notes_on_the_results": {"notes": ["The free electrons' plasma energy is 2.96 eV (3.6 along b, 3.2 at 20° from c and 1.8 at 21° from a). The plasmon is given for light polarised in the direction in which the crystal conducts best. With the transitions between bands, the lowest plasmon lies at 5.28 eV, where that polarisation's ε₁ rises through zero and ε₂, with the free electrons' part, is 1.4.", "Up to 8 eV, the mean ε₂ of the transitions between bands has a local peak of 9.3 at 7.2 eV. For light polarised in the direction in which the crystal conducts best, the ε₂ of the transitions between bands is already over 1 at 0.3 eV, the lowest energy that is looked at, so no onset is given. A clear window, in which it stays under 1 just above the plasmon, is looked for only where the plasmon lies under 5 eV.", "At 633 nm, depending on the polarisation, the reflectance runs from 90 to 93%, a contrast of 4 points by the unrounded values.", "Between 0.5 and 5 eV, a small sphere of it in water absorbs with its most prominent peak at 4.22 eV, where its cross-section for each volume is 255 μm² per μm³ and ε is −3.5 + 0.97i for the polarisation that absorbs most. The sphere's plasmon needs ε₁ near −3.5 and a small ε₂.", "From 5.58 eV to 5.82 eV the crystal is hyperbolic: ε₁ is negative for one polarisation and positive for another, and in both larger in size than ε₂. The loss matters least at 5.67 eV, where ε is −1.5 + 1.1i nearly perpendicular to the ab plane and 1.1 + 0.79i at 3° from a. Its lower end is set by the positive ε₁, where ε is 0.77 + 0.80i at 3° from a. Its upper end is set by the negative ε₁, where ε is −1.1 + 1.1i nearly perpendicular to the ab plane.", "The remaining notes are on the crystal's structure and ground state.", "The crystal lies 57 meV per atom above another structure of this formula, a measured one (COD 9008580) in space group P3_221, whose strongest bonds, judged by their lengths, form chains.", "Spin–orbit coupling takes the ground state's density of states at the Fermi level from 0.16 to 0.20 per eV per atom."]}, "run_times": {"this_property": ["r²SCAN+rVV10 single point with independent-particle optics (3 atoms, 600 k-points, 27 empty bands): 30 min on 4 vCPUs (AMD EPYC)."]}}